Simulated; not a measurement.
{"formula": "BeCdGe2As4", "space_group": "I-4", "property": "Seebeck coefficient against doping and temperature", "of": {"carriers": "electrons"}, "method": {"name": "Boltzmann equation at a constant relaxation time, on r²SCAN's bands with spin–orbit coupling", "program": "The DFT code and BoltzTraP2 26.3.1", "known_error": "In our tests on 18 doped crystals with gaps under 1 eV in r²SCAN, it missed 76 measured coefficients by 24 μV/K in the median, and nine in ten by under 100."}, "notes": ["BoltzTraP2 interpolated the bands from 261 k-points that symmetry leaves distinct, and misses further points near the edges by about 1 meV.", "Each mass is that of one parabolic band with as many electrons and the same conductivity or Seebeck coefficient. Those are of the electrons alone, and count the undoped crystal's own among them.", "The values without an axis are for grains of all orientations side by side.", "While one sign of carrier conducts, the coefficient depends on how the relaxation time changes with energy, and not on its length. The second set of values has scattering in proportion to the density of states, which in doped crystals missed measurements by more, nearly always falling short, and sometimes had the wrong sign.", "Doping only moves the Fermi level in the static crystal's bands, which is crude at 10²¹ per cm³. Phonon drag and polarons are left out, and whether the crystal can be so doped or so heated isn't calculated."], "caution": "Some of these results are doubtful; see the notes after them.", "structure": {"cell": {"a": 5.66, "c": 11.203}, "sites": [["Be", "2a", 0, 0, 0], ["Cd", "2c", 0, 0.5, 0.25], ["Ge", "2b", 0, 0, 0.5], ["Ge", "2d", 0, 0.5, 0.75], ["As", "8g", 0.2254, 0.2497, 0.8849]], "relaxed_in": "r²SCAN", "starting_structure": "a calculated one from the Open Quantum Materials Database"}, "values": {"net_doping_per_cm3": [1e+18, 1e+19, 1e+20, 1e+21], "seebeck_coefficient_microvolt_per_K": {"300 K": [-365, -181, -62, -39], "600 K": [-460, -277, -120, -72], "900 K": [-225, -333, -178, -100]}, "seebeck_coefficient_with_scattering_by_density_of_states_microvolt_per_K": {"300 K": [-306, -128, -23, 17], "600 K": [-391, -206, -53, 22], "900 K": [-266, -253, -87, 15]}, "seebeck_coefficient_by_axis_microvolt_per_K": {"a": {"300 K": [-367, -184, -64, -40], "600 K": [-464, -280, -124, -76], "900 K": [-246, -340, -185, -105]}, "c": {"300 K": [-360, -176, -56, -32], "600 K": [-448, -266, -107, -55], "900 K": [-166, -311, -156, -74]}}, "conductivity_over_relaxation_time_1e18_per_ohm_m_s": {"300 K": [0.12, 1.2, 10, 56], "600 K": [0.11, 1.1, 9.4, 55], "900 K": [0.25, 0.97, 8.4, 52]}, "conductivity_over_relaxation_time_by_axis_1e18_per_ohm_m_s": {"a": {"300 K": [0.13, 1.3, 11, 70], "600 K": [0.12, 1.2, 11, 68], "900 K": [0.28, 1.1, 9.7, 65]}, "c": {"300 K": [0.1, 0.96, 7.5, 28], "600 K": [0.087, 0.84, 6.8, 28], "900 K": [0.2, 0.71, 5.8, 26]}}, "undoped_seebeck_coefficient_microvolt_per_K": {"300 K": -205, "600 K": -150, "900 K": -98}, "undoped_seebeck_coefficient_with_scattering_by_density_of_states_microvolt_per_K": {"300 K": 25, "600 K": -218, "900 K": -203}, "undoped_seebeck_coefficient_by_axis_microvolt_per_K": {"a": {"300 K": -187, "600 K": -167, "900 K": -123}, "c": {"300 K": -254, "600 K": -106, "900 K": -29}}, "undoped_conductivity_over_relaxation_time_1e18_per_ohm_m_s": {"300 K": 2.7e-05, "600 K": 0.018, "900 K": 0.22}, "undoped_conductivity_over_relaxation_time_by_axis_1e18_per_ohm_m_s": {"a": {"300 K": 3e-05, "600 K": 0.019, "900 K": 0.24}, "c": {"300 K": 2.2e-05, "600 K": 0.015, "900 K": 0.18}}, "undoped_carriers_of_each_sign_per_cm3": {"300 K": 130000000000000.0, "600 K": 1e+17, "900 K": 1.4e+18}, "fermi_level_above_the_conduction_band_bottom_eV": {"300 K": [-0.04, 0.03, 0.18, 0.5], "600 K": [-0.15, -0.02, 0.16, 0.47], "900 K": [-0.23, -0.1, 0.12, 0.44]}, "conductivity_mass_in_electron_masses": {"300 K": [0.24, 0.24, 0.28, 0.5], "600 K": [0.26, 0.26, 0.3, 0.51], "900 K": [0.3, 0.3, 0.34, 0.54]}, "seebeck_mass_in_electron_masses": {"300 K": [0.37, 0.38, 0.45, 1.3], "600 K": [0.41, 0.42, 0.49, 1.2], "900 K": [0.49, 0.5, 0.57, 1.2]}, "highest_power_factor_over_relaxation_time_1e10_W_per_m_K2_s": {"300 K": 8.4, "600 K": 29, "900 K": 52}, "doping_at_that_power_factor_per_cm3": {"300 K": 1e+21, "600 K": 1e+21, "900 K": 1e+21}, "seebeck_coefficient_at_that_power_factor_microvolt_per_K": {"300 K": -39, "600 K": -72, "900 K": -100}, "with_a_coefficient_of_at_least_100_microvolt_per_K": {"highest_power_factor_over_relaxation_time_1e10_W_per_m_K2_s": {"300 K": 4.3, "600 K": 14}, "doping_at_that_power_factor_per_cm3": {"300 K": 3e+19, "600 K": 2e+20}, "seebeck_coefficient_at_that_power_factor_microvolt_per_K": {"300 K": -110, "600 K": -101}}, "gap_of_these_bands_eV": 0.54}, "ground_state": {"method": "r²SCAN", "program": "dft", "energy_above_hull_meV_per_atom": 39, "magnetic_order": "none"}, "notes_on_the_results": {"notes": ["The undoped crystal's own electrons and holes change the coefficient by 10 μV/K or more up to 10¹⁹ per cm³ at 900 K, and the second set's often at heavier doping and lower temperature too. Those values hang on the gap, and on giving electrons and holes the same relaxation time. r²SCAN usually makes a gap too narrow. HSE06 gives these bands a gap of 0.91 eV.", "The bands have a gap of 0.54 eV, against a gap of 0.64 eV without spin–orbit coupling.", "Within 0.3 eV of their bottom, the conduction bands have minima at the zone-boundary point k = (0.5, 0.5, 0) (2 valleys) and at Γ (one valley, 0.08 eV higher). Here k is in the reciprocal axes of the conventional cell. Valleys with a barrier of under 15 meV between them count as one.", "The undoped values hang on the gap, and the coefficient above all on the assumption that electrons and holes have the same relaxation time. At 300 K the two sets disagree even in its sign, so the bands alone don't settle it. At 300 K they hold only for a perfect crystal, since a real one's defects can outnumber so few carriers. At 300 K the coefficient can be tens of μV/K off, since the sums count no state over 18 kT from the Fermi level.", "The highest power factor is sought among the dopings of 10¹⁷ to 10²¹ per cm³ that give the coefficient the carriers' own sign, and leave the Fermi level within 0.5 eV of the gap. At 300, 600 and 900 K it is still rising at one of those limits. At 300 and 600 K its coefficient is under 100 μV/K in size, so the carriers' own conduction of heat would leave a poor thermoelectric.", "The remaining notes are on the crystal's structure and ground state.", "At its size, the gap in r²SCAN is typically 20 to 40% too narrow, by our tests, and can be under half the real one."]}, "run_times": {"this_property": ["r²SCAN+SOC single point with band energies, 4 runs (8 atoms, 5×5×5 k-mesh): from 13 s (bands at 34 k-points) to 36 s (bands at 127 k-points) on 16 vCPUs (AMD EPYC), summing to 95 s.", "BoltzTraP2, band interpolation and Boltzmann transport (8 atoms, 14 bands, 261 irreducible k-points): 17 s on 4 vCPUs (AMD EPYC).", "BoltzTraP2, band interpolation and search for valleys (8 atoms, 14 bands, 261 irreducible k-points): 14 s on 4 vCPUs (AMD EPYC).", "Together these used 27 vCPU-minutes."]}}